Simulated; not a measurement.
{"formula": "Mg2Pd5SnSi2", "space_group": "P4/mbm", "property": "band gap", "method": {"name": "HSE06, without phonons or spin–orbit coupling", "program": "dft", "known_error": "In our tests HSE06 closed several narrow gaps, of up to 0.3 eV, and an optical one of 0.75 eV. A zero can also be false where the real crystal has a lower symmetry."}, "structure": {"cell": {"a": 9.661, "c": 3.496}, "sites": [["Mg", "4g", 0.1717, 0.6717, 0], ["Pd", "2c", 0, 0.5, 0.5], ["Pd", "8j", 0.0752, 0.2104, 0.5], ["Sn", "2a", 0, 0, 0], ["Si", "4g", 0.3742, 0.8742, 0]], "relaxed_in": "r²SCAN", "starting_structure": "a calculated one from the Alexandria database"}, "values": {"band_gap_eV": 0.0, "band_gap_with_spin_orbit_eV": null}, "ground_state": {"method": "r²SCAN", "program": "dft", "energy_above_hull_meV_per_atom": 69, "band_gap_eV": 0.0, "band_gap_with_spin_orbit_eV": 0.0, "magnetic_order": "none"}, "notes_on_the_results": {"notes": ["HSE06 with spin–orbit coupling wasn't run, since so plain a metal would have no gap with it either."]}, "run_times": {"this_property": ["HSE06 single point with band energies (20 atoms, 72 k-points, bands at 8 k-points): 1.7 min on 16 vCPUs (Intel Xeon)."]}}